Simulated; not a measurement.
{"formula": "Ti2CoIr9", "space_group": "P4/mmm", "property": "altermagnetism and spin splitting", "method": {"name": "r²SCAN", "program": "dft", "known_error": "Its classing of a given order agreed with a second analysis for all 137 antiferromagnets in our tests, so it is as sure as the calculated order and structure."}, "notes": ["In the calculated order, spins are opposed in all of the Co–Co pairs at 3.83 Å and in none at 5.42 Å. The real crystal's pattern can be another.", "The values leave out spin–orbit coupling.", "The remaining notes are on the crystal's structure and ground state.", "r²SCAN puts the magnetic metals Cr, Fe and Co too low in energy beside many of their compounds, so one that has been made can seem unstable, most of all where that element is among its competing phases.", "r²SCAN can give a metal moments that are too large, or that the real one lacks, and can choose the wrong order."], "values": {"is_altermagnet": false, "largest_spin_moment_within_a_sphere_μB": 2.16}, "structure": {"cell": {"a": 3.83, "c": 11.492}, "sites": [["Ti", "2g", 0, 0, 0.3319], ["Co", "1a", 0, 0, 0], ["Ir", "1c", 0.5, 0.5, 0], ["Ir", "2e", 0, 0.5, 0.5], ["Ir", "2h", 0.5, 0.5, 0.3322], ["Ir", "4i", 0, 0.5, 0.1632]], "relaxed_in": "r²SCAN", "starting_structure": "a calculated one from the Alexandria database"}, "ground_state": {"method": "r²SCAN", "program": "dft", "energy_above_hull_meV_per_atom": 27, "magnetic_order": "antiferromagnetic"}, "notes_on_the_results": {"notes": ["It isn't an altermagnet, since a translation takes one spin's atoms to the other's, which makes the two spins' bands the same at every k-point. None of the orders that were searched is one."]}}